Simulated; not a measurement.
{"formula": "TiSn9O20", "space_group": "C2/m", "property": "point defect", "of": {"defect": "Pm on Sn's site", "site": ["Sn", "4i", 0.1976, 0, 0.1988]}, "method": {"name": "HSE06 supercell at one k-point, with the atoms held where r²SCAN left them after a search in PBEsol, and corrected for its size, with the 4f electrons of Pm held in the core, as many as Pm³⁺ has", "program": "VASP 6.6.1, with our DFT code for the band gap and the permittivities, and pydefect 0.10.1 for the correction", "known_error": "This sort of defect wasn't checked systematically, but donors' levels deeper than 0.1 eV were 0.3 eV from measured ones on average, and anion vacancies' 0.5 eV; any level at which the 4f shell of Pm gains or loses an electron is missing, and so is any charge that needs one; it binds localised holes less deeply than our study in r²SCAN, by up to 2 eV in the widest gaps."}, "notes": ["VASP then ran HSE06 on three of the defect's structures and on the perfect cell, with the atoms held. Those are the states that were stable in r²SCAN or might become so, and the hybrid hasn't tested any other charge. The valence-band top is the perfect cell's highest level, moved by r²SCAN's step from its k-point to the true top, and the gap of 3.3 eV is HSE06's by our DFT code. These values leave out spin–orbit coupling, which hardly changes the ground state's gap.", "The 4f electrons of Pm are held in the core, so any band edge, level or trapping that they would bring is left out.", "But for a few atoms, the crystal's cell is nearly 5 copies of a smaller one. The smaller cell's bands and phonon branches are folded into this one's zone, so a gap may be direct, or a state or mode lie at Γ, only by that folding.", "This Pm has no valence electron left to give once the defect's charge is −1, so at +1 the further holes are on the host's atoms. Only the nearest neighbours are listed, so longer bonds may be left out.", "In such a compound of Ti, HSE06's gap may be too wide as well as too narrow, and the levels' depths err with it.", "The remaining notes are on the crystal's structure and ground state.", "The gap in r²SCAN is typically 20 to 30% too narrow, by our tests."], "caution": "Some of these results are doubtful; see the notes after them.", "structure": {"cell": {"a": 14.379, "b": 6.705, "c": 7.425, "beta": 92.48}, "sites": [["Ti", "2a", 0, 0, 0], ["Sn", "2c", 0, 0, 0.5], ["Sn", "4i", 0.1976, 0, 0.1988], ["Sn", "4i", 0.1994, 0, 0.7015], ["Sn", "4i", 0.3992, 0, 0.4013], ["Sn", "4i", 0.4012, 0, 0.9022], ["O", "4g", 0, 0.2987, 0], ["O", "4i", 0.0565, 0, 0.2469], ["O", "4i", 0.1329, 0, 0.9428], ["O", "4i", 0.2599, 0, 0.4554], ["O", "4i", 0.338, 0, 0.1451], ["O", "4i", 0.4618, 0, 0.6567], ["O", "8j", 0.1009, 0.1946, 0.5952], ["O", "8j", 0.1999, 0.3056, 0.1976]], "relaxed_in": "r²SCAN", "starting_structure": "a calculated one from the Materials Project"}, "values": {"host_band_gap_eV": 3.27, "stable_charges": null, "transition_levels": [{"charges": "+1/0", "above_valence_band_eV": null, "below_conduction_band_eV": null}, {"charges": "0/-1", "above_valence_band_eV": null, "below_conduction_band_eV": null}]}, "ground_state": {"method": "r²SCAN", "program": "our DFT code", "energy_above_hull_meV_per_atom": 11, "magnetic_order": "none"}, "notes_on_the_results": {"notes": ["Charges from +1 to −1 were calculated, in a supercell of 90 atoms whose images lie 10.0 Å apart. There, at one mean-value k-point, away from Γ, VASP relaxed twelve defect structures with PBEsol, and then, with r²SCAN, the best at each charge that the defect held. A relaxation stops, often at its first step in the second functional, once it is predicted to gain under 4 meV more in the first or 8 meV in the second, and that gain is counted. One that runs out of steps may have up to 50 meV left. The size correction (after Kumagai and Oba) uses a static permittivity of 12.7 to 17.0 by axis. Of three sites it is on the one that is lowest at a charge of −1, by 0.39 and 0.42 eV in PBEsol. Its other charges were started only there, and on another site its levels may differ. Of the five sites that Sn has, only three were calculated.", "As the Fermi level rises through the gap, the defect's charge seems to go from +1 to 0, then −1. (+1/0) isn't settled: at a charge of 0, the study in r²SCAN, with self-interaction taken out, traps its hole, and the hybrid binds it less than that study does, and by under 0.6 eV if at all, on a structure from that study. The charge of +1 may not be stable at all, since the state at a charge of 0 may lie lower. (0/−1) isn't settled: at a charge of 0, the study in r²SCAN, with self-interaction taken out, traps its hole, and the hybrid binds it less than that study does, and by under 0.6 eV if at all, on a structure from that study. Whatever that state's energy, the charges +1 and −1 cross 0.34 eV above the valence-band top and 2.93 eV below the conduction-band bottom, so the acceptor level is at least that deep.", "Counting from the valence-band top, the study from r²SCAN's energies, in the same gap, has (0/−1) at 0.84 eV. That study's energy at a charge of 0 isn't plain r²SCAN's, whose self-interaction tends to spread a carrier. The trapped hole's energy is taken from its orbital, as calculated in the same structure without that carrier.", "At a charge of −1, it has 6 O at 2.24 to 2.38 Å, where Sn had 6 O at 2.05 to 2.08 Å. At a charge of +1, it has 6 O at 2.16 to 2.46 Å, where Sn had 6 O at 2.05 to 2.08 Å, and lies 0.5 Å off the site, and one O atom has moved 1.1 Å off its site, and two O have formed a bond of 1.50 Å.", "At a charge of +1, HSE06 leaves a force of 1.0 eV/Å, net of any in the perfect cell, on an atom, so that state might gain up to some tenths of an eV by relaxing. With self-interaction taken out, the study in r²SCAN traps a hole 0.84 eV from the valence-band top, at a charge of 0. Methods can differ by half an eV or more on such a carrier, even on one structure.", "These further numbers aren't settled. A state at a charge of 0 isn't counted, since a carrier is bound less than in r²SCAN with its self-interaction taken out. If it is counted, then by HSE06's own states, at +1, 0 and −1, (+1/0) lies 0.15 eV above the valence-band top, and (0/−1) lies 0.54 eV above the valence-band top.", "No starting structure put a second hole into the first one's distortion, so a state with two may lie lower than any here, which would deepen its level or add one."]}, "run_times": {"this_property": ["Our DFT code, r²SCAN single point (30 atoms, 36 k-points): 18 s on 4 vCPUs (Intel Xeon).", "Our DFT code, HSE06 single point (30 atoms, 36 k-points): 89 s on 16 vCPUs (AMD EPYC).", "Our DFT code, r²SCAN single point with band energies (30 atoms, 50 k-points, bands at 4 k-points): 29 s on 4 vCPUs (Intel Xeon Platinum 8488C).", "Our DFT code, r²SCAN DFPT Γ-point phonons, permittivity and Born charges with their ground state (30 atoms, 48 k-points, further k-points of its own for the field's response): 3.4 min on 16 vCPUs (AMD EPYC).", "pydefect, finite-size charge corrections, 22 runs: 2 to 4 s each on 4 vCPUs, summing to 58 s.", "Its runs, timed or not, include those on the perfect crystal, and the semilocal search for the defect's structures."]}}